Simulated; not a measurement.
{"formula": "SnGeAsP", "space_group": "P3m1", "property": "Bader charges", "method": {"name": "r²SCAN+rVV10, with Bader's analysis of the density", "program": "our DFT code", "known_error": "In our tests on over 100 crystals, our DFT code's and VASP's mean charges of an element differed by 0.01 e in the median, and by about 0.3 e at most, in perchlorates, where our DFT code's match a calculation with all the electrons."}, "notes": ["A Bader charge is not an oxidation state: in a salt it's usually smaller, and in an alloy it also counts how the atoms share the space.", "Our own script averages the atoms' charges, and gives any maximum of the density on a bond between two like atoms of a non-metal or metalloid to those atoms.", "Electrons between the atoms, as in an electride, count as an atom's unless the density has a maximum there.", "The values leave out spin–orbit coupling."], "caution": "The crystal's structure or ground state is in some doubt; see the notes after the results.", "values": {"mean_charges_e": {"Sn": 0.77, "Ge": 0.53, "As": -0.58, "P": -0.73}, "mean_basin_volumes_Å3": {"Sn": 23.7, "Ge": 19.3, "As": 25.5, "P": 26.5}}, "structure": {"cell": {"a": 3.989, "c": 6.895}, "sites": [["Sn", "1a", 0, 0, 0], ["Ge", "1b", "1/3", "2/3", 0.489], ["As", "1c", "2/3", "1/3", 0.1819], ["P", "1a", 0, 0, 0.6364]], "relaxed_in": "r²SCAN+rVV10", "starting_structure": "a calculated one from the Alexandria database"}, "ground_state": {"method": "r²SCAN+rVV10", "program": "our DFT code", "energy_above_hull_meV_per_atom": 105, "magnetic_order": "none"}, "notes_on_the_results": {"notes": ["The remaining notes are on the crystal's structure and ground state.", "The ground state's bands, in r²SCAN+rVV10, touch or overlap only slightly, and that functional can close a real gap."]}, "run_times": {"this_property": ["Our DFT code, r²SCAN+rVV10 single point with Bader charges (4 atoms, 2,890 k-points): 36 s on 4 vCPUs (AMD EPYC)."]}}